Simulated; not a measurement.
{"formula": "Y5Al3", "space_group": "I4/mcm", "property": "plasma frequency and Fermi velocity", "method": {"name": "r²SCAN", "program": "The DFT code and BoltzTraP2 26.3.1", "known_error": "In our tests on 28 metals, its plasma frequencies missed the measured ones by 13% in the median and were mostly too high, most of all in the magnets Fe and FeSn, at 1.7 and 2.6 times the measured."}, "notes": ["BoltzTraP2 interpolated the bands from 330 irreducible k-points. The sums over the Fermi surface are at 300 K, without spin–orbit coupling. The plasma frequency is Drude's, unscreened. All electrons are taken to have one mean free path λ, which isn't calculated. Correlations that make electrons heavier are left out.", "These are the figures of the magnetic order that is given, and can change much with that order."], "caution": "The crystal's structure or ground state is in some doubt; see the notes after the results.", "values": {"plasma_frequency_eV": 1.89, "rms_fermi_velocity_1e5_m_per_s": 2.35, "resistivity_times_mean_free_path_1e-16_ohm_m2": 35.2, "lowest_plasma_frequency_eV": 1.43, "highest_plasma_frequency_eV": 2.09, "resistivity_times_mean_free_path_along_best_axis_1e-16_ohm_m2": 29.3, "resistivity_times_mean_free_path_along_worst_axis_1e-16_ohm_m2": 59.5, "spin_polarisation_of_current_percent": 11}, "structure": {"cell": {"a": 7.841, "c": 14.184}, "sites": [["Y", "4c", 0, 0, 0], ["Y", "16l", 0.1692, 0.6692, 0.1475], ["Al", "4a", 0, 0, 0.25], ["Al", "8h", 0.3795, 0.8795, 0]], "relaxed_in": "r²SCAN", "starting_structure": "a calculated one from the Alexandria database"}, "ground_state": {"method": "r²SCAN", "program": "dft", "energy_above_hull_meV_per_atom": 7, "magnetic_order": "ferromagnetic", "kind_of_order_is_decided_in_this_method": false}, "notes_on_the_results": {"notes": ["The plasma frequency is 2.09 eV in the ab plane and 1.43 along c, with a root mean square of 1.89.", "The resistivity times λ is 29.3 × 10⁻¹⁶ Ω m² in the ab plane and 59.5 along c, with a harmonic mean of 35.2.", "The mean plasma frequency is 1.41 eV for the majority spin and 1.26 eV for the minority spin, which add in squares. In these sums the two spins have 0.39 and 0.29 states per eV and atom, with root-mean-square velocities of 2.32 and 2.38 × 10⁵ m/s. With one relaxation time, the current's spin polarisation is 11%, in favour of the majority spin.", "The remaining notes are on the crystal's structure and ground state.", "Learned potentials relaxed some other structures of this formula and put them higher, and DFT didn't calculate them, so one may still be lower.", "The magnetic order is undecided, since a rougher run with opposed spins, which are slight within the atomic spheres, ended near or below parallel spins and wasn't followed up. DFT often gives a metal weak moments that the real one lacks, so this one's may not be real."]}, "run_times": {"this_property": ["r²SCAN single point with band energies, 7 runs (16 atoms, 200 k-points, spin-polarised): from 26 s (bands at 27 k-points) to 90 s (bands at 320 k-points) on 16 vCPUs (AMD EPYC), summing to 6.6 min.", "BoltzTraP2, band interpolation and Boltzmann transport, 4 runs (16 atoms, 24 bands): from 5 s (27 irreducible k-points) to 7 s (330 irreducible k-points) on 4 vCPUs, summing to 23 s.", "Together these used 1.8 vCPU-hours."]}}